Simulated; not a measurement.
{"material": "amorphous Zr₅₁Hf₃₅Zn₁₄ oxide", "family": "optical oxide films and glasses", "design": {"base": "Zr", "second": "Hf", "second_percent": 35, "third": "Zn", "third_percent": 14, "fourth": null, "fourth_percent": 0}, "nominal_atomic_percent": {"Hf": 12.24, "O": 65.03, "Zn": 4.9, "Zr": 17.83}, "method": "The learned potential PET-MAD-S 1.6 cooled 6 melts of about 101 atoms (starting temperature 4000 to 4500 K) at 89 to 290 K/ps, with its pressure corrected to DFT's, to 45% of their starting temperature, and then to 300 K in a few ps. r²SCAN+rVV10 then relaxed each glass's atoms and volume at 0 K. Springs kept the hot anions from pairing. So fast a quench leaves more disorder than a real glass has, and the composition may really crystallise or unmix. VASP then calculated the cells in r²SCAN+rVV10 at one k-point, without spin. A cell counts as relaxed if no force is over 0.15 eV/Å. A learned potential proposes how the ions follow a strain or a field, and directions in which it slides are pinned. That can leave one cell's modulus a fifth too high. The moduli are Voigt's averages, an upper bound. Neighbours are counted within 1.32 times the cation's usual distance to its three nearest anions, and their means are over the cations. The mean bond length averages each kind of bond's median. The formation energy is from the elements' crystals and molecules, whose runs had their own cutoff and k-meshes, with no correction. The electrons' responses are plain r²SCAN's. The spectrum is of independent electrons on a finer mesh, with the empty bands raised by HSE06's shift. Tauc's line is fitted where α is 30,000 to 200,000 per cm, and no gap is given where it ends well below the cells' lowest transitions. The index is at 633 nm, from ε∞ in a finite field, with that spectrum's dispersion.", "check_against_measurements": {"summary": "Against measurements on dense films and bulk glasses of oxides and oxynitrides, this method's mean error, and its root-mean-square error in a change, were: density 1% low and 5% (45 cases); Young's modulus 18% low and 21% (29 cases); index 1% high and 3% (34 cases); dielectric constant κ 3% low and 37% (76 cases); Tauc gap 13% low and 23% (31 cases, and 1 with no value). Over amorphous materials of all sorts, they were 1% high and 2% for 50 bond lengths, and 1% high and 13% for 53 coordination numbers. No formation energy or thermal conductivity was compared.", "properties": {"density": {"bar": "met", "least_change_taken_as_resolved": "12%"}, "Young's modulus": {"bar": "missed, with an error in a change of 21% (23% among films), against a bar of 11% and 64% for predicting no change", "least_change_taken_as_resolved": "26%"}, "refractive index": {"bar": "missed, with an error in a change of 4.1% among films, against a bar of 3.5% and 19% for predicting no change", "least_change_taken_as_resolved": "7%"}, "dielectric constant κ": {"bar": "missed, with an error in a change of 37% (45% among films), against a bar of 15% and 90% for predicting no change", "least_change_taken_as_resolved": "57%"}, "Tauc gap": {"bar": "missed, with an error in a change of 23%, against a bar of 9% and 39% for predicting no change", "least_change_taken_as_resolved": "26%"}, "mean bond length": {"bar": "missed, with an error in a change of 2.7% among films, against a bar of 2% and 22% for predicting no change", "least_change_taken_as_resolved": "4%"}, "mean coordination number": {"bar": "missed, with an error in a change of 13% (15% among films), against a bar of 10% and 69% for predicting no change", "least_change_taken_as_resolved": "17%"}}}, "known_limit": "In the comparison with measurements, five of nine films with much La or Zr had a calculated κ of 1.6 to 1.8 times the measured one, though two of LaLuO₃ had a third too little. So a rise in κ that comes from adding either may not be real.", "density_g_per_cm3": {"mean": 6.838, "standard_error": 0.049, "cells": 6}, "youngs_modulus_gpa": {"mean": 134.742, "standard_error": 6.166, "cells": 6}, "refractive_index": {"mean": 2.114, "standard_error": 0.008, "cells": 4}, "static_dielectric_constant": {"mean": 20.344, "standard_error": 0.651, "cells": 4}, "tauc_gap_ev": {"mean": 5.274, "standard_error": 0.03, "cells": 4}, "mean_coordination": {"mean": 6.118, "standard_error": 0.047, "cells": 6}, "mean_bond_length_angstrom": {"mean": 2.104, "standard_error": 0.004, "cells": 6}, "formation_energy_ev_per_atom": {"mean": -3.468, "standard_error": 0.002, "cells": 6}, "reuss_lower_bound_on_youngs_modulus_gpa": 121.267, "neighbours": {"Hf": {"O": {"number": 6.378, "median_distance_angstrom": 2.103}}, "O": {"Hf": {"number": 1.198, "median_distance_angstrom": 2.103}, "Zn": {"number": 0.34, "median_distance_angstrom": 2.001}, "Zr": {"number": 1.754, "median_distance_angstrom": 2.124}}, "Zn": {"O": {"number": 4.467, "median_distance_angstrom": 2.001}}, "Zr": {"O": {"number": 6.398, "median_distance_angstrom": 2.124}}}, "spectrum": {"note": "Near and below the gap it includes the defect states that so fast a quench leaves.", "photon_energy_ev": [4.3, 4.8, 5.3, 5.8, 6.3, 6.8, 7.3, 7.8, 8.3], "epsilon_2": [0.0, 0.0, 0.046, 0.534, 1.895, 3.483, 4.731, 5.448, 5.638]}, "notes_on_the_results": {"remarks": ["2 of the 6 melts showed Bragg peaks at first, and ended amorphous only when cooled again, faster.", "HSE06's highest filled and lowest empty levels at Γ, which may be a defect's, lie 5.22, 4.95, 5.15, 5.20 eV apart in the cells. It puts the six levels on each side of the gap 1.15 eV further apart, on average, than r²SCAN does.", "Tauc's line is fitted to the cells' mean r²SCAN spectrum of independent electrons, raised by that much, where α is 30,000 to 200,000 cm⁻¹. α first reaches 10,000 cm⁻¹ at 5.45 eV and 100,000 cm⁻¹ at 6.00 eV.", "The cells' own indices are 2.109, 2.114, 2.135, 2.098, and those cells' mean density is 6.812 g/cm³."]}, "run_times": ["melt and quench on the learned potential PET-MAD-S 1.6 (with VASP's single points, to correct its pressure), 6 runs (100 to 103 atoms): 6,151 to 8,101 s each on 4 vCPUs (AMD EPYC).", "r²SCAN+rVV10 relaxation in VASP, 6 runs (100 to 103 atoms): 479 to 2,205 s each on 16 vCPUs (AMD EPYC, Intel Xeon).", "r²SCAN response to a field in VASP, 4 runs (100 to 103 atoms): 944 to 2,025 s each on 16 vCPUs (AMD EPYC, Intel Xeon).", "r²SCAN+rVV10 force constants in VASP, 4 runs (100 to 103 atoms): 1,011 to 1,507 s each on 16 vCPUs (AMD EPYC, Intel Xeon).", "r²SCAN+rVV10 elastic constants in VASP, 6 runs (100 to 103 atoms): 1,952 to 6,869 s each on 16 vCPUs (AMD EPYC, Intel Xeon).", "HSE06 levels in VASP, 4 runs (100 to 103 atoms): 171 to 365 s each on 16 vCPUs (AMD EPYC, Intel Xeon).", "r²SCAN optical spectrum in VASP, 4 runs (100 to 103 atoms): 532 to 1,374 s each on 16 vCPUs (AMD EPYC)."]}